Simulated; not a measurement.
{"formula": "BaFeNpO5", "space_group": "C2/c", "property": "electric field gradients and quadrupole couplings", "method": {"name": "r²SCAN+U (U = 2.5 eV on Fe and 1 eV on Np)", "program": "dft", "known_error": "In our tests on 74 crystals, none a known magnet or with a U, 83 quadrupole couplings lay typically 10% from the measured ones, but small ones can be far off, and in four salts with nearly degenerate d orbitals Fe's Mössbauer splittings were mostly 1.6 to 3 times too large."}, "notes": ["The gradients are for atoms at rest. Vzz is the tensor's principal value of largest size. A coupling is the size of eQVzz/h, for the isotope's tabulated quadrupole moment Q (Stone, IAEA, INDC(NDS)-0833, 2021). A site's number counts its element's sites in the structure's order.", "Spin–orbit coupling is left out, which can move the gradients at and beside Np. In our tests it moved some heavy elements' by next to nothing, and Bi's in Bi₂Se₃ by over half.", "The gradients are those of the magnetic state, whose order, uneven filling of the orbitals or slight distortion can give a site a gradient or an asymmetry that the structure's symmetry forbids. Where it makes a site's atoms differ, the largest is given. An NQR line leaves out the hyperfine field of that order, which would split it.", "The remaining notes are on the crystal's structure and ground state.", "The ground state's moments on neptunium are the spins alone, without the orbital moments that spin–orbit coupling brings. The real moments on neptunium, and their order, may be quite different, or they may vanish.", "In our tests on oxides, the gap in r²SCAN with a U missed measured ones by 0.5 eV on average, and was about as often too wide as too narrow.", "r²SCAN+U can choose the wrong magnetic order, or give one to a crystal that really has none."], "caution": "The crystal's structure or ground state is in some doubt; see the notes after the results.", "structure": {"cell": {"a": 6.916, "b": 9.982, "c": 8, "beta": 111.1}, "sites": [["Ba", "4e", 0, 0.329, 0.25], ["Fe", "4e", 0, 0.6843, 0.25], ["Np", "4a", 0, 0, 0], ["O", "4e", 0, 0.0658, 0.25], ["O", "8f", 0.0801, 0.1932, 0.5897], ["O", "8f", 0.1946, 0.4479, 0.9171]], "relaxed_in": "r²SCAN+U (U = 2.5 eV on Fe and 1 eV on Np)", "starting_structure": "a calculated one from the Alexandria database"}, "values": {"sites": {"Ba": {"Vzz_1e21_V_per_m2": 19.8, "asymmetry": 0.18, "isotope": "137Ba", "quadrupole_coupling_size_MHz": 113, "highest_NQR_line_MHz": 56.9}, "Fe": {"Vzz_1e21_V_per_m2": -14.6, "asymmetry": 0.26}, "Np": {"Vzz_1e21_V_per_m2": null}, "O1": {"Vzz_1e21_V_per_m2": 3.23, "asymmetry": 0.49, "Vzz_axis": "along c", "isotope": "17O", "quadrupole_coupling_size_MHz": 2.0, "highest_NQR_line_MHz": 0.575}, "O2": {"Vzz_1e21_V_per_m2": 3.67, "asymmetry": 0.53, "Vzz_axis": "at 28° to its shortest bond (to Fe)", "isotope": "17O", "quadrupole_coupling_size_MHz": 2.27, "highest_NQR_line_MHz": 0.65}, "O3": {"Vzz_1e21_V_per_m2": 4.2, "asymmetry": 0.3, "Vzz_axis": "at 27° to its shortest bond (to Fe)", "isotope": "17O", "quadrupole_coupling_size_MHz": 2.6, "highest_NQR_line_MHz": 0.766}}}, "ground_state": {"method": "r²SCAN+U", "program": "dft", "energy_above_hull_meV_per_atom": 127, "magnetic_order": "ferromagnetic"}, "notes_on_the_results": {"notes": ["In 10²¹ V/m², Vzz comes out as −16.9 (asymmetry 0.29) at Np. That isn't given as a value, since the f shell may be partly filled, and this calculation can't be relied on for which of its orbitals are filled.", "By Löwdin's projections, O1's p orbital along the axis of Vzz holds 1.49 electrons, and the two across it 1.63 each on average; O2's p orbital along the axis of Vzz holds 1.56 electrons, and the two across it 1.66 each on average; O3's p orbital along the axis of Vzz holds 1.54 electrons, and the two across it 1.66 each on average. These counts move charge from anions to cations, so they compare only between sites with like neighbours, and to about 0.03 electron. In our tests an imbalance of under 0.2 electron followed the gradient poorly.", "The remaining notes are on the crystal's structure and ground state.", "The electrons with a U may settle in several states, and this is the lowest that a search found in this cell."]}, "run_times": {"this_property": ["r²SCAN+U single point with electric field gradients (16 atoms, 192 k-points, spin-polarised): 61 s on 16 vCPUs (Intel Xeon).", "r²SCAN+U single point (16 atoms, 192 k-points, spin-polarised): 44 s on 16 vCPUs (Intel Xeon).", "Together these used 28 vCPU-minutes."]}}